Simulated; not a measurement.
{"series": "Core levels after adsorption of acetone on metals with adsorbed O", "what_changes": "the metal, with its usual cover of O", "about": "These values are gathered from the members' own records, and the series may have further members that aren't given here. A pair of members is compared in the methods that have both. The methods disagree on it if two put it in opposite orders, each by more than any stated margin, and it's otherwise too close to tell if one is within that margin. Signs are counted likewise. A percentage is null where the mean size is within the margin. Agreement between methods doesn't show that they're right.", "quantities": [{"quantity": "O 1s binding energy from the Fermi level, in eV", "methods_and_checks": ["Plane-wave PAW DFT in VASP 6.6.1, as the difference of total energies with and without a core hole, corrected on a surface for the hole's periodic images. Each functional takes the same structure, which r²SCAN+rVV10 in our DFT code relaxed, mostly from a learned potential's proposal. Each element's binding energies are tied to one measured line, so the functionals' agreement on their size shows little, and it's their changes between members that test them. The runs have a frozen core, and on our test molecules r²SCAN's 2p shifts of Al, Si, P and S were on average 6 to 7% larger than all-electron PySCF's, by up to 0.6 eV, and some metals' were off by as large a share or more. A small shift whose initial- and final-state parts nearly cancel can be off by a larger one. A member with unlike atoms of an element gives the sort that its note names. Unless the quantity names an element, that atom can be of another element from one member to the next, as the one that binds comes first. Outside metals each face has its own zero, its vacuum level, so a change of binding energy between faces includes that of their potentials, and spectra wouldn't show it as it stands. Members can differ in their site and coverage, and their own records have the known errors."], "members": [{"member": "Mo(110), with half a layer of O in threefold hollows (2×1)", "note": "1s of O in acetone, bonded to C, and to 2 Mo of the surface", "r²SCAN": 532.66, "RPBE": 532.53, "PBEsol": 532.73}, {"member": "Ru(0001), with a quarter layer of O in hcp hollows (2×2)", "note": "1s of O in acetone, bonded to C, and to Ru of the surface", "r²SCAN": 531.96, "RPBE": 531.84, "PBEsol": 532.0}, {"member": "Ir(111), with a quarter layer of O in fcc hollows (2×2)", "note": "1s of O in acetone, bonded to C, and to Ir of the surface", "r²SCAN": 531.96, "RPBE": 531.87, "PBEsol": 532.01}], "agreement": {"margin": 0.1, "all methods": {"on_each_member's_sign": {"agree": 3, "disagree": 0}, "on_each_pair's_order": {"agree": 2, "disagree": 0, "too_close_to_tell": 1}}, "RPBE against r²SCAN": {"on_each_member's_sign": {"agree": 3, "disagree": 0}, "on_each_pair's_order": {"agree": 2, "disagree": 0, "too_close_to_tell": 1}, "mean_difference": -0.113, "mean_absolute_difference_as_percent_of_the_mean_size": 0.0, "mean_absolute_difference_in_changes_between_members_as_percent_of_their_mean_size": 5.7}, "PBEsol against r²SCAN": {"on_each_member's_sign": {"agree": 3, "disagree": 0}, "on_each_pair's_order": {"agree": 2, "disagree": 0, "too_close_to_tell": 1}, "mean_difference": 0.0533, "mean_absolute_difference_as_percent_of_the_mean_size": 0.0, "mean_absolute_difference_in_changes_between_members_as_percent_of_their_mean_size": 4.3}}}, {"quantity": "shift from free acetone's O bonded to C, in eV", "methods_and_checks": ["Plane-wave PAW DFT in VASP 6.6.1, as the difference of total energies with and without a core hole, corrected on a surface for the hole's periodic images. Each functional takes the same structure, which r²SCAN+rVV10 in our DFT code relaxed, mostly from a learned potential's proposal. Each element's binding energies are tied to one measured line, so the functionals' agreement on their size shows little, and it's their changes between members that test them. The runs have a frozen core, and on our test molecules r²SCAN's 2p shifts of Al, Si, P and S were on average 6 to 7% larger than all-electron PySCF's, by up to 0.6 eV, and some metals' were off by as large a share or more. A small shift whose initial- and final-state parts nearly cancel can be off by a larger one. A member with unlike atoms of an element gives the sort that its note names. Unless the quantity names an element, that atom can be of another element from one member to the next, as the one that binds comes first. Outside metals each face has its own zero, its vacuum level, so a change of binding energy between faces includes that of their potentials, and spectra wouldn't show it as it stands. Members can differ in their site and coverage, and their own records have the known errors."], "members": [{"member": "Mo(110), with half a layer of O in threefold hollows (2×1)", "note": "1s of O in acetone, bonded to C, and to 2 Mo of the surface; counted from free acetone's O bonded to C", "r²SCAN": -0.02, "RPBE": -0.32, "PBEsol": 0.01}, {"member": "Ru(0001), with a quarter layer of O in hcp hollows (2×2)", "note": "1s of O in acetone, bonded to C, and to Ru of the surface; counted from free acetone's O bonded to C", "r²SCAN": -0.61, "RPBE": -0.89, "PBEsol": -0.59}, {"member": "Ir(111), with a quarter layer of O in fcc hollows (2×2)", "note": "1s of O in acetone, bonded to C, and to Ir of the surface; counted from free acetone's O bonded to C", "r²SCAN": -0.11, "RPBE": -0.41, "PBEsol": -0.14}], "agreement": {"margin": 0.1, "all methods": {"on_each_member's_sign": {"agree": 2, "disagree": 0, "too_close_to_tell": 1}, "on_each_pair's_order": {"agree": 2, "disagree": 0, "too_close_to_tell": 1}}, "RPBE against r²SCAN": {"on_each_member's_sign": {"agree": 2, "disagree": 0, "too_close_to_tell": 1}, "on_each_pair's_order": {"agree": 2, "disagree": 0, "too_close_to_tell": 1}, "mean_difference": -0.293, "mean_absolute_difference_as_percent_of_the_mean_size": 118.9, "mean_absolute_difference_in_changes_between_members_as_percent_of_their_mean_size": 3.4}, "PBEsol against r²SCAN": {"on_each_member's_sign": {"agree": 2, "disagree": 0, "too_close_to_tell": 1}, "on_each_pair's_order": {"agree": 2, "disagree": 0, "too_close_to_tell": 1}, "mean_difference": 0.00667, "mean_absolute_difference_as_percent_of_the_mean_size": 10.8, "mean_absolute_difference_in_changes_between_members_as_percent_of_their_mean_size": 10.2}}}, {"quantity": "C 1s binding energy from the Fermi level, in eV", "methods_and_checks": ["Plane-wave PAW DFT in VASP 6.6.1, as the difference of total energies with and without a core hole, corrected on a surface for the hole's periodic images. Each functional takes the same structure, which r²SCAN+rVV10 in our DFT code relaxed, mostly from a learned potential's proposal. Each element's binding energies are tied to one measured line, so the functionals' agreement on their size shows little, and it's their changes between members that test them. The runs have a frozen core, and on our test molecules r²SCAN's 2p shifts of Al, Si, P and S were on average 6 to 7% larger than all-electron PySCF's, by up to 0.6 eV, and some metals' were off by as large a share or more. A small shift whose initial- and final-state parts nearly cancel can be off by a larger one. A member with unlike atoms of an element gives the sort that its note names. Unless the quantity names an element, that atom can be of another element from one member to the next, as the one that binds comes first. Outside metals each face has its own zero, its vacuum level, so a change of binding energy between faces includes that of their potentials, and spectra wouldn't show it as it stands. Members can differ in their site and coverage, and their own records have the known errors."], "members": [{"member": "Mo(110), with half a layer of O in threefold hollows (2×1)", "note": "1s of C in acetone, bonded to O and 2 C", "r²SCAN": 285.59, "RPBE": 285.43, "PBEsol": 285.66}, {"member": "Ru(0001), with a quarter layer of O in hcp hollows (2×2)", "note": "1s of C in acetone, bonded to O and 2 C", "r²SCAN": 285.89, "RPBE": 285.71, "PBEsol": 285.89}, {"member": "Ir(111), with a quarter layer of O in fcc hollows (2×2)", "note": "1s of C in acetone, bonded to O and 2 C", "r²SCAN": 286.01, "RPBE": 285.83, "PBEsol": 286.01}], "agreement": {"margin": 0.1, "all methods": {"on_each_member's_sign": {"agree": 3, "disagree": 0}, "on_each_pair's_order": {"agree": 3, "disagree": 0}}, "RPBE against r²SCAN": {"on_each_member's_sign": {"agree": 3, "disagree": 0}, "on_each_pair's_order": {"agree": 3, "disagree": 0}, "mean_difference": -0.173, "mean_absolute_difference_as_percent_of_the_mean_size": 0.1, "mean_absolute_difference_in_changes_between_members_as_percent_of_their_mean_size": 4.8}, "PBEsol against r²SCAN": {"on_each_member's_sign": {"agree": 3, "disagree": 0}, "on_each_pair's_order": {"agree": 3, "disagree": 0}, "mean_difference": 0.0233, "mean_absolute_difference_as_percent_of_the_mean_size": 0.0, "mean_absolute_difference_in_changes_between_members_as_percent_of_their_mean_size": 16.7}}}, {"quantity": "shift from free acetone's C bonded to O and 2 C, in eV", "methods_and_checks": ["Plane-wave PAW DFT in VASP 6.6.1, as the difference of total energies with and without a core hole, corrected on a surface for the hole's periodic images. Each functional takes the same structure, which r²SCAN+rVV10 in our DFT code relaxed, mostly from a learned potential's proposal. Each element's binding energies are tied to one measured line, so the functionals' agreement on their size shows little, and it's their changes between members that test them. The runs have a frozen core, and on our test molecules r²SCAN's 2p shifts of Al, Si, P and S were on average 6 to 7% larger than all-electron PySCF's, by up to 0.6 eV, and some metals' were off by as large a share or more. A small shift whose initial- and final-state parts nearly cancel can be off by a larger one. A member with unlike atoms of an element gives the sort that its note names. Unless the quantity names an element, that atom can be of another element from one member to the next, as the one that binds comes first. Outside metals each face has its own zero, its vacuum level, so a change of binding energy between faces includes that of their potentials, and spectra wouldn't show it as it stands. Members can differ in their site and coverage, and their own records have the known errors."], "members": [{"member": "Mo(110), with half a layer of O in threefold hollows (2×1)", "note": "1s of C in acetone, bonded to O and 2 C; counted from free acetone's C bonded to O and 2 C", "r²SCAN": -3.02, "RPBE": -3.16, "PBEsol": -2.89}, {"member": "Ru(0001), with a quarter layer of O in hcp hollows (2×2)", "note": "1s of C in acetone, bonded to O and 2 C; counted from free acetone's C bonded to O and 2 C", "r²SCAN": -2.6, "RPBE": -2.77, "PBEsol": -2.5}, {"member": "Ir(111), with a quarter layer of O in fcc hollows (2×2)", "note": "1s of C in acetone, bonded to O and 2 C; counted from free acetone's C bonded to O and 2 C", "r²SCAN": -1.98, "RPBE": -2.2, "PBEsol": -1.96}], "agreement": {"margin": 0.1, "all methods": {"on_each_member's_sign": {"agree": 3, "disagree": 0}, "on_each_pair's_order": {"agree": 3, "disagree": 0}}, "RPBE against r²SCAN": {"on_each_member's_sign": {"agree": 3, "disagree": 0}, "on_each_pair's_order": {"agree": 3, "disagree": 0}, "mean_difference": -0.177, "mean_absolute_difference_as_percent_of_the_mean_size": 7.0, "mean_absolute_difference_in_changes_between_members_as_percent_of_their_mean_size": 7.7}, "PBEsol against r²SCAN": {"on_each_member's_sign": {"agree": 3, "disagree": 0}, "on_each_pair's_order": {"agree": 3, "disagree": 0}, "mean_difference": 0.0833, "mean_absolute_difference_as_percent_of_the_mean_size": 3.3, "mean_absolute_difference_in_changes_between_members_as_percent_of_their_mean_size": 10.6}}}, {"quantity": "shift from free acetone's C bonded to 3 H and C, in eV", "methods_and_checks": ["Plane-wave PAW DFT in VASP 6.6.1, as the difference of total energies with and without a core hole, corrected on a surface for the hole's periodic images. Each functional takes the same structure, which r²SCAN+rVV10 in our DFT code relaxed, mostly from a learned potential's proposal. Each element's binding energies are tied to one measured line, so the functionals' agreement on their size shows little, and it's their changes between members that test them. The runs have a frozen core, and on our test molecules r²SCAN's 2p shifts of Al, Si, P and S were on average 6 to 7% larger than all-electron PySCF's, by up to 0.6 eV, and some metals' were off by as large a share or more. A small shift whose initial- and final-state parts nearly cancel can be off by a larger one. A member with unlike atoms of an element gives the sort that its note names. Unless the quantity names an element, that atom can be of another element from one member to the next, as the one that binds comes first. Outside metals each face has its own zero, its vacuum level, so a change of binding energy between faces includes that of their potentials, and spectra wouldn't show it as it stands. Members can differ in their site and coverage, and their own records have the known errors."], "members": [{"member": "Mo(110), with half a layer of O in threefold hollows (2×1)", "note": "1s of C in acetone, bonded to 3 H and C; counted from free acetone's C bonded to 3 H and C", "r²SCAN": -0.66, "RPBE": -0.83, "PBEsol": -0.69}, {"member": "Ru(0001), with a quarter layer of O in hcp hollows (2×2)", "note": "1s of C in acetone, bonded to 3 H and C; counted from free acetone's C bonded to 3 H and C", "r²SCAN": -0.93, "RPBE": -1.09, "PBEsol": -0.96}, {"member": "Ir(111), with a quarter layer of O in fcc hollows (2×2)", "note": "1s of C in acetone, bonded to 3 H and C; counted from free acetone's C bonded to 3 H and C", "r²SCAN": -0.67, "RPBE": -0.85, "PBEsol": -0.72}], "agreement": {"margin": 0.1, "all methods": {"on_each_member's_sign": {"agree": 3, "disagree": 0}, "on_each_pair's_order": {"agree": 2, "disagree": 0, "too_close_to_tell": 1}}, "RPBE against r²SCAN": {"on_each_member's_sign": {"agree": 3, "disagree": 0}, "on_each_pair's_order": {"agree": 2, "disagree": 0, "too_close_to_tell": 1}, "mean_difference": -0.17, "mean_absolute_difference_as_percent_of_the_mean_size": 22.6, "mean_absolute_difference_in_changes_between_members_as_percent_of_their_mean_size": 7.4}, "PBEsol against r²SCAN": {"on_each_member's_sign": {"agree": 3, "disagree": 0}, "on_each_pair's_order": {"agree": 2, "disagree": 0, "too_close_to_tell": 1}, "mean_difference": -0.0367, "mean_absolute_difference_as_percent_of_the_mean_size": 4.9, "mean_absolute_difference_in_changes_between_members_as_percent_of_their_mean_size": 7.4}}}, {"quantity": "shift from the substrate's own line, of a surface atom that the species has changed, in eV", "methods_and_checks": ["Plane-wave PAW DFT in VASP 6.6.1, as the difference of total energies with and without a core hole, corrected on a surface for the hole's periodic images. Each functional takes the same structure, which r²SCAN+rVV10 in our DFT code relaxed, mostly from a learned potential's proposal. Each element's binding energies are tied to one measured line, so the functionals' agreement on their size shows little, and it's their changes between members that test them. The runs have a frozen core, and on our test molecules r²SCAN's 2p shifts of Al, Si, P and S were on average 6 to 7% larger than all-electron PySCF's, by up to 0.6 eV, and some metals' were off by as large a share or more. A small shift whose initial- and final-state parts nearly cancel can be off by a larger one. A member with unlike atoms of an element gives the sort that its note names. Unless the quantity names an element, that atom can be of another element from one member to the next, as the one that binds comes first. Outside metals each face has its own zero, its vacuum level, so a change of binding energy between faces includes that of their potentials, and spectra wouldn't show it as it stands. Members can differ in their site and coverage, and their own records have the known errors."], "members": [{"member": "Mo(110), with half a layer of O in threefold hollows (2×1)", "note": "3d5/2 of surface Mo bonded to O and 10 Mo, and to O of the species", "r²SCAN": 0.32, "RPBE": 0.28, "PBEsol": 0.28}, {"member": "Ru(0001), with a quarter layer of O in hcp hollows (2×2)", "note": "3d5/2 of surface Ru bonded to 9 Ru, and to O of the species", "r²SCAN": -0.25, "RPBE": -0.22, "PBEsol": -0.19}, {"member": "Ir(111), with a quarter layer of O in fcc hollows (2×2)", "note": "4f7/2 of surface Ir bonded to 9 Ir, and to O of the species", "r²SCAN": -0.29, "RPBE": -0.29, "PBEsol": -0.27}], "agreement": {"margin": 0.1, "all methods": {"on_each_member's_sign": {"agree": 3, "disagree": 0}, "on_each_pair's_order": {"agree": 2, "disagree": 0, "too_close_to_tell": 1}}, "RPBE against r²SCAN": {"on_each_member's_sign": {"agree": 3, "disagree": 0}, "on_each_pair's_order": {"agree": 2, "disagree": 0, "too_close_to_tell": 1}, "mean_difference": -0.00333, "mean_absolute_difference_as_percent_of_the_mean_size": 8.1, "mean_absolute_difference_in_changes_between_members_as_percent_of_their_mean_size": 11.5}, "PBEsol against r²SCAN": {"on_each_member's_sign": {"agree": 3, "disagree": 0}, "on_each_pair's_order": {"agree": 2, "disagree": 0, "too_close_to_tell": 1}, "mean_difference": 0.0133, "mean_absolute_difference_as_percent_of_the_mean_size": 14.0, "mean_absolute_difference_in_changes_between_members_as_percent_of_their_mean_size": 16.4}}}]}